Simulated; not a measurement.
{"formula": "Co2GaGe2", "space_group": "P-3m1", "property": "surface energy and work function", "of": {"face": "(1 0 -1 0)", "termination": "half a plane of Ga, with CoGe at 1.17 Å beneath it as cut"}, "method": {"name": "r²SCAN on a slab", "program": "dft", "known_error": "In our r²SCAN tests, work functions were 0.2 eV too low on average and up to 0.7 (37 faces of 16 crystals), and five elements' mean surface energies within 21% of measurement; compounds' are untested."}, "notes": ["The slab has no spin, so any moment that Co would take up at the face is left out.", "The surface stress is rough: in our test on one face of a metal, it went from 0.8 to 1.9 N/m with the mesh and the thickness.", "The cut leaves half of one plane on each side, and a face that ends in a whole plane can have very different values.", "The slab is bare and stoichiometric. A learned potential (PET-OMat) chose its cut and starting positions, from which r²SCAN relaxed it. A reconstruction may have been missed, and no other thickness was tried.", "The remaining notes are on the crystal's structure and ground state.", "r²SCAN puts the magnetic metals Cr, Fe and Co too low in energy beside many of their compounds, so one that has been made can seem unstable, most of all where that element is among its competing phases."], "structure": {"cell": {"a": 4.053, "c": 4.718}, "sites": [["Co", "2d", "1/3", "2/3", 0.1523], ["Ga", "1a", 0, 0, 0], ["Ge", "2d", "1/3", "2/3", 0.6518]], "relaxed_in": "r²SCAN", "starting_structure": "a calculated one from the Alexandria database", "slab": {"atoms": 40, "thickness_A": 14.0, "surface_cell": {"a": 4.72, "b": 8.11, "gamma": 90.0}}}, "values": {"surface_energy_J_per_m2": 1.32, "work_function_eV": 4.57, "tensile_surface_stress_averaged_over_directions_N_per_m": 2.2, "outer_atoms_move_out_from_slab_middle_A": {"Ga": -0.06}}, "ground_state": {"method": "r²SCAN", "program": "dft", "energy_above_hull_meV_per_atom": 50, "magnetic_order": "none"}, "notes_on_the_results": {"notes": ["The cut breaks 15.7 Co–Ga (2.45 Å), 15.7 Ga–Ge (2.86 Å), 10.5 Co–Ge (2.52 Å), 5.2 Co–Co (2.75 Å) and 5.2 Ge–Ge (2.74 Å) bonds per nm², for the two new faces together.", "Another cut of this face gives 1.31 J/m², as the mean of its two sides."]}, "run_times": {"this_property": ["The learned potential PET-OMat, first guess at the structure, which DFT may not use (5 atoms): 8 s on 4 vCPUs (AMD EPYC).", "The learned potential PET-OMat, screening and relaxations of candidate slabs, 3 runs (at most 112 atoms): from 35 s (1 face) to 3.4 min (13 faces) on 16 vCPUs (AMD EPYC), summing to 4.6 min.", "r²SCAN relaxation in a fixed cell (15 atoms, 81 k-points, cell with vacuum, 5 steps): 17 s on 4 vCPUs (Intel Xeon 6975P-C).", "r²SCAN relaxation in a fixed cell, 2 runs (cell with vacuum): 30 s (30 atoms, 81 k-points, 4 steps) and 91 s (40 atoms, 40 k-points, 6 steps) on 16 vCPUs (AMD EPYC).", "r²SCAN single point, 3 runs: from 12 s (5 atoms, 14×14×14 k-mesh) to 70 s (5 atoms, 4,704 k-points) on 4 vCPUs, summing to 2.0 min.", "r²SCAN single point, 2 runs: 4 s (40 atoms, 84 k-points, cell with vacuum) and 5 s (10 atoms, 1,596 k-points) on one H100 GPU.", "r²SCAN single point (30 atoms, 196 k-points, cell with vacuum): 47 s on 16 vCPUs (AMD EPYC).", "r²SCAN relaxation in a fixed cell (20 atoms, 72 k-points, cell with vacuum, 6 steps): 4.4 min on 4 vCPUs (Intel Xeon Platinum 8488C).", "r²SCAN single point, 2 runs: 2.8 min (20 atoms, 168 k-points, cell with vacuum) and 2.9 min (5 atoms, 3,192 k-points) on 4 vCPUs (Intel Xeon).", "Together these used 2.8 vCPU-hours and 9 s of an H100.", "These runs were for 4 cuts of its faces together."]}}